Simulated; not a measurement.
{"property": "segregation of a dopant, solute or vacancy to a planar fault", "host": "Re", "host_structure": "hcp", "fault": "I2 stacking fault on (0 0 0 1)", "guest": "Cd on a site of Re", "series": ["Guests on sites of Re at the I2 stacking fault on (0 0 0 1) in hcp Re"], "definition": "A segregation energy is that of the cell with the guest at a site, less that with it at the reference, 12.3 Å from the fault's middle. A negative one means that the fault binds the guest.", "method": "r²SCAN, with plane waves and PAW, in a fixed periodic cell of 144 sites, in which the faults lie 27 Å apart and the guest 9.6 Å from its images. The learned potential PET-MAD, which knows no charge, relaxed 15 starts, with the guest or its neighbours pushed off each site. r²SCAN relaxed every atom, from each ideal site, keeping each start's symmetry. The plane waves faded out smoothly about a cutoff of 420 eV, with Gaussian smearing of 0.2 eV, and energies are taken to zero width. It was relaxed on 4×4×1 k-points, and its energy is on 7×7×2. The DFT code's search for lower electronic states ran on each final structure, on the coarser mesh, and included magnetic ones. PBEsol and RPBE repeated the main sites as single points on r²SCAN's structures, at 330 and 330 eV. The structures were scaled by 0.997 for PBEsol and 1.009 for RPBE, which brings the pure host to that functional's own volume. There is no spin–orbit coupling, and no vibration or temperature. Neighbours are listed out to 3.34 Å, or to 1.22 times the nearest one's distance if that is more.", "known_errors": "No segregation energy has been checked directly. The changes that they imply in an intrinsic fault's energy missed their check against four measured alloys of Cu and Ag, with 5 to 10% of solute: all fell, as measured, but the median error was 75% (8 mJ/m²), and the three of Cu fell too far. Wider or longer cells, or denser k-meshes, moved the energies of ten substitutional solutes in nonmagnetic elemental metals by 0.005 eV (5%) on average, and at most by 0.02. Larger cells weren't tried in compounds. A search with three times the starts and no symmetry changed one of 13 cases drawn at random, none of them an interstitial, by over 0.01 eV. That was Ni in TiN, by 0.06, which can leave its site in several directions. A metal's expansion is an estimate, corrected by the finer mesh's stress and a guessed stiffness, and can differ by 0.05 Å from its relaxed structure's.", "doubts": ["Some of these results are doubtful; see the notes after them."], "segregation_energy_on_the_site_nearest_the_fault's_middle_eV": {"r2SCAN": -0.025, "PBEsol": 0.012, "RPBE": -0.042}, "agreement": "The methods disagree on the sign. They span 0.054, or 205% of their mean size.", "lowest_site_near_the_fault": {"height_ang": -3.36, "segregation_energy_eV": {"r2SCAN": -0.054, "PBEsol": -0.031, "RPBE": -0.058}}, "sites": [{"height_ang": -1.11, "segregation_energy_eV": {"r2SCAN": -0.025, "PBEsol": 0.012, "RPBE": -0.042}, "r2SCAN": {"without_the_guest": {"stacking": "cubic", "neighbours_ang": "3 Re at 2.731, 9 Re at 2.759", "bader_charge_e": -0.03}, "neighbours_ang": "3 Re at 2.815, 2 Re at 2.820, 5 Re at 2.827, 2 Re at 2.831", "move_off_the_site_ang": 0.02, "bader_charge_e": 0.11, "segregation_on_the_coarser_mesh_eV": 0.004}}, {"height_ang": -3.36, "segregation_energy_eV": {"r2SCAN": -0.054, "PBEsol": -0.031, "RPBE": -0.058}, "r2SCAN": {"without_the_guest": {"stacking": "hexagonal", "neighbours_ang": "3 Re at 2.728, 9 Re at 2.759", "bader_charge_e": 0.03}, "neighbours_ang": "5 Re at 2.803, 7 Re at 2.806", "move_off_the_site_ang": 0.04, "bader_charge_e": 0.07, "segregation_on_the_coarser_mesh_eV": -0.012}}, {"height_ang": -5.58, "segregation_energy_eV": {"r2SCAN": 0.053}, "r2SCAN": {"without_the_guest": {"stacking": "hexagonal", "neighbours_ang": "3 Re at 2.728, 3 Re at 2.749, 6 Re at 2.759", "bader_charge_e": 0.0}, "neighbours_ang": "6 Re at 2.785, 6 Re at 2.803", "move_off_the_site_ang": 0.01, "bader_charge_e": 0.03, "segregation_on_the_coarser_mesh_eV": 0.084}}, {"height_ang": -10.04, "segregation_energy_eV": {"r2SCAN": 0.02}, "r2SCAN": {"without_the_guest": {"stacking": "hexagonal", "neighbours_ang": "3 Re at 2.735, 3 Re at 2.747, 6 Re at 2.759", "bader_charge_e": 0.0}, "neighbours_ang": "6 Re at 2.787, 6 Re at 2.801", "move_off_the_site_ang": 0.01, "bader_charge_e": 0.03, "segregation_on_the_coarser_mesh_eV": 0.037}}, {"height_ang": -12.28, "role": "the reference", "stands_at_eV": 0.0, "r2SCAN": {"without_the_guest": {"stacking": "hexagonal", "neighbours_ang": "3 Re at 2.735, 3 Re at 2.747, 6 Re at 2.759", "bader_charge_e": 0.0}, "neighbours_ang": "4 Re at 2.786, 2 Re at 2.790, 6 Re at 2.800", "move_off_the_site_ang": 0.01, "bader_charge_e": 0.03}}], "change_in_the_fault's_energy_for_each_percent_of_those_sites_mJ_per_m2": {"about": "It's an estimate for dilute guests spread at random, with no segregation. One part sums the energies on the 6 atomic planes of Re nearest the fault, and is uncertain by about 2.9, from the reference alone. The other is from the clean fault's energies in the DFT code under biaxial strains of ±2%, as each per cent changes the lattice by +0.066%, taken as alike along all axes.", "r2SCAN": -1.5, "its_parts": {"from_the_sites": -1.3, "from_the_lattice": -0.2}}, "relaxation_volume_at_the_reference_from_the_cell's_pressure_r2SCAN_ang3": 2.9, "clean_fault_r2SCAN": {"energy_mJ_per_m2": 201, "expansion_along_the_normal_ang": 0.01, "volume_for_each_site_ang3": 14.71}, "perfect_crystal_r2SCAN": {"space_group": "P6_3/mmc (194)", "unstrained_cell_to_which_the_indices_refer": {"a_ang": 2.759, "b_ang": 2.759, "c_ang": 4.461, "alpha": 90.0, "beta": 90.0, "gamma": 120.0}, "bulk_modulus_at_fixed_shape_and_sites_GPa": 387}, "structures_r2SCAN": {"about": "The atoms are those nearest the guest, in Å from it, with z along the fault's normal.", "cell_ang": [[8.276, -4.778, 0.0], [0.0, 9.557, 0.0], [-1.379, -0.796, 26.776]], "at_a_height_of_-1.11_ang": ["Cd 0.000 0.000 0.000", "Re -1.383 -0.798 -2.318", "Re 0.001 1.596 -2.320", "Re 1.383 -0.797 -2.320", "Re -0.001 -1.646 2.289", "Re -1.426 0.822 2.289", "Re 1.427 0.824 2.295", "Re 1.409 -2.450 -0.044", "Re -1.417 2.446 -0.044", "Re 1.415 2.449 -0.047", "Re 2.828 0.001 -0.047", "Re -1.416 -2.451 -0.045", "Re -2.831 -0.001 -0.045", "Re -2.728 -1.575 2.181", "Re 2.728 -1.574 2.182", "Re 0.001 3.149 2.182", "Re 0.000 -3.183 -2.258", "Re -2.757 1.592 -2.258", "Re 2.759 1.593 -2.263", "Re -0.003 -0.002 -4.559", "Re -1.381 -0.798 4.452", "Re -0.004 1.590 4.462", "Re 1.375 -0.799 4.462", "Re 4.125 2.382 0.011", "Re -0.001 -4.769 0.009", "Re -4.131 2.383 0.009", "Re 1.381 -4.011 2.217", "Re -2.783 3.201 2.217", "Re -1.383 -4.012 2.216", "Re -4.166 0.809 2.216"], "at_the_reference": ["Cd 0.000 0.000 0.000", "Re 1.391 0.803 2.275", "Re 1.386 0.800 -2.280", "Re -0.006 -1.613 2.273", "Re -1.400 0.801 2.273", "Re -0.007 -1.609 -2.279", "Re -1.397 0.798 -2.279", "Re -1.364 -2.446 -0.012", "Re 1.365 -2.445 -0.012", "Re -2.800 0.042 -0.012", "Re -1.435 2.404 -0.012", "Re 1.437 2.404 -0.011", "Re 2.801 0.043 -0.011", "Re 2.755 -1.597 2.210", "Re -0.006 3.184 2.210", "Re 2.755 -1.597 -2.223", "Re -0.006 3.185 -2.223", "Re -2.767 -1.598 2.214", "Re -2.770 -1.599 -2.227", "Re -0.003 -0.002 4.512", "Re -0.002 -0.001 -4.547", "Re -4.108 -2.372 -0.003", "Re 0.000 4.745 -0.004", "Re 4.110 -2.373 -0.004", "Re 2.760 3.186 -2.243", "Re 4.139 0.797 -2.243", "Re 1.375 -3.992 2.235", "Re -2.770 3.187 2.235", "Re -1.384 -3.993 2.234", "Re -4.150 0.798 2.234"]}, "notes_on_the_results": {"doubts": ["The two farthest sites differ by 0.020 eV, or 37% of the largest energy near the fault, so the reference is that uncertain."]}, "run_times": ["r²SCAN relaxation of the perfect crystal, in the DFT code (2 atoms): 23 s on 8 vCPUs (AMD EPYC).", "r²SCAN relaxation of a fault, with single points of it and of the perfect crystal, in the DFT code (12 atoms): 305 s on 16 vCPUs (AMD EPYC).", "a search of a guest's sites and forms on the learned potential PET-MAD (144 atoms): 51 s on 16 vCPUs (Intel Xeon).", "r²SCAN runs of the wide cell without a guest, in the DFT code, 2 runs (144 atoms): 235 to 672 s each on 16 vCPUs (AMD EPYC, AMD EPYC 9755).", "r²SCAN relaxation and single point of a guest at one site, in the DFT code, 5 runs (144 atoms): 2,496 to 4,154 s each on 16 vCPUs (AMD EPYC, Intel Xeon, Intel Xeon 6975P-C).", "PBEsol search for the perfect crystal's volume, in the DFT code (2 atoms): 11 s on 8 vCPUs (AMD EPYC).", "PBEsol single points on r²SCAN's structures, in the DFT code, 3 runs (144 atoms): 1,371 to 1,469 s each on 16 vCPUs (AMD EPYC 9755, Intel Xeon 6975P-C).", "RPBE search for the perfect crystal's volume, in the DFT code (2 atoms): 14 s on 8 vCPUs (AMD EPYC).", "RPBE single points on r²SCAN's structures, in the DFT code, 3 runs (144 atoms): 771 to 1,139 s each on 16 vCPUs (AMD EPYC 9755, Intel Xeon 6975P-C)."]}